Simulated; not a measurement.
{"formula": "Mg4PdCu2", "space_group": "R-3m", "property": "optical response and colour of a metal", "method": {"name": "r²SCAN", "program": "dft", "known_error": "In our tests on 21 metals, its reflectance near 633 nm missed the measured one by 4 percentage points in the median, but by 19 to 28 in copper, TiN and AuAl₂, and in an earlier test by 38 in VN."}, "notes": ["The spectrum is that of independent particles, without local fields or spin–orbit coupling. The free electrons' damping isn't calculated, but taken as 0.1 eV. The transitions between bands are smeared by 0.1 eV, and their lifetimes, which would smooth peaks and dips, are left out.", "A reflectance is a flat surface's at normal incidence, and the colour is that of its mirror reflection in daylight. They and ε are means over polarisations. The film is free-standing and has that mean ε, and the sunlight is AM1.5G. The sphere is far smaller than the wavelength, and a value for a range is a mean over photon energy.", "r²SCAN puts the filled d bands of Cu too high, so any transitions from them begin too low, in a true metal by some tenths of an eV.", "The lowest plasmon is taken as the first energy at which ε₁ rises through zero with an ε₂ under 2, or under 5 if that zero is sharp. The strongest peak of energy loss can lie far higher. Over 8 eV ε₁ often grazes zero, so the plasmon can be many eV wide, and another zero could have counted. Its energy hasn't been tested against measurement."], "structure": {"cell": {"a": 4.423, "c": 21.338}, "sites": [["Mg", "6c", 0, 0, 0.1283], ["Mg", "6c", 0, 0, 0.3796], ["Pd", "3a", 0, 0, 0], ["Cu", "6c", 0, 0, 0.2559]], "relaxed_in": "r²SCAN", "starting_structure": "a calculated one from the Alexandria database"}, "values": {"unscreened_plasma_energy_of_free_electrons_eV": 6.27, "least_unscreened_plasma_energy_over_polarisations_eV": 5.61, "polarisation_of_plasmon_and_onset": "across c", "lowest_plasmon_eV": 11.34, "interband_onset_eV": null, "reflectance_percent": {"450 nm": 65, "550 nm": 72, "633 nm": 78, "650 nm": 79}, "permittivity_at_633_nm": {"ε1": -16, "ε2": 11}, "interband_ε2": {"0.5 eV": 57, "0.75 eV": 46, "1 eV": 45, "1.25 eV": 28, "1.5 eV": 23, "2 eV": 10, "3 eV": 6.5, "5 eV": 3.3}, "plasmonic_quality_−ε1/ε2_at_633_nm": 1.5, "colour_CIELAB": {"L*": 88, "a*": 2, "b*": 6, "C*": 6}, "sunlight_absorbed_by_an_opaque_piece_percent": 24, "daylight_through_a_10_nm_film_percent": 34, "width_of_hyperbolic_range_eV": 0.0, "absorption_of_a_small_sphere_in_water_um2_per_um3": {"400 to 700 nm": 22, "700 to 1350 nm": 2.8}, "mean_interband_ε2_from_800_to_2500_nm": 39}, "ground_state": {"method": "r²SCAN", "program": "dft", "energy_above_hull_meV_per_atom": 75, "magnetic_order": "none"}, "notes_on_the_results": {"notes": ["The free electrons' plasma energy is 6.27 eV (6.6 across c and 5.6 along c). The plasmon is given for light polarised across c, where the crystal conducts best. With the transitions between bands, the lowest plasmon lies at 11.34 eV, where that polarisation's ε₁ rises through zero and ε₂, with the free electrons' part, is 1.0.", "For light polarised across c, the ε₂ of the transitions between bands is already over 1 at 0.3 eV, the lowest energy that is looked at, so no onset is given. A clear window, in which it stays under 1 just above the plasmon, is looked for only where the plasmon lies under 5 eV.", "At 633 nm, depending on the polarisation, it reflects 79% across c and 76% along c, a contrast of 4 points by the unrounded values.", "The absorption of a small sphere of it in water has no strong, clear peak between 0.5 and 5 eV, but rises to 158 μm² per μm³ by 5 eV. The sphere's plasmon needs ε₁ near −3.5 and a small ε₂."]}, "run_times": {"this_property": ["r²SCAN single point with independent-particle optics (7 atoms, 500 k-points, 92 bands, k·p interpolation between the k-points): 54 s on 4 vCPUs (AMD EPYC)."]}}